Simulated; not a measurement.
{"formula": "ZnGa2O4", "space_group": "Fd-3m", "property": "the electronic and static permittivities, Born charges and optical vibrations at Γ", "method": {"name": "the dielectric response, starting from the crystal as relaxed in revPBE", "program": "our DFT code", "run_in": "revPBE", "as_run": ["Our DFT code calculated the response to a field and the vibrations at Γ by perturbation theory in revPBE, for the relaxed crystal."], "by_quantity": ["birefringence: revPBE, of the electrons alone, at long wavelengths; in size", "refractive index: revPBE, of the electrons alone, at long wavelengths"], "in_general": "Perturbation theory gives the electronic permittivity and, except in most magnets, the Born charges. Where it can't take the ground state's functional, another stands in. Harmonic vibrations give the ions' part. Against measurements, r²SCAN's electronic permittivity was typically 5% off (HSE06's 2%), at worst 31% high or 66% low, and the top frequency 3%. Across 120 crystals, r²SCAN's static permittivity was typically 4% off below 20, and 21% above. Our DFT code gives the electrons' response and force constants. A repeat uses VASP. Our own scripts take slopes where runs give only forces or Berry phases, impose symmetry and sum rules, find the modes, and apply Gonze and Lee's formulas."}, "notes": ["Our DFT code calculated the response to a field and the vibrations at Γ by perturbation theory in revPBE, for the relaxed crystal."], "structure": {"origin_choice": 2, "cell": {"a": 8.506}, "sites": [["Zn", "8a", 0.125, 0.125, 0.125], ["Ga", "16d", 0.5, 0.5, 0.5], ["O", "32e", 0.2617, 0.2617, 0.2617]], "relaxed_in": "revPBE", "starting_structure": "a calculated one from the Materials Project"}, "values": {"electronic_permittivity": 4.31, "static_permittivity": 12.4, "refractive_index": 2.077, "birefringence": 0, "lowest_optical_vibration_at_Γ_in_cm⁻¹": 123, "highest_vibration_at_Γ_without_the_longitudinal_shift_in_cm⁻¹": 647, "highest_vibration_at_Γ_with_the_longitudinal_shift_in_cm⁻¹": 647}, "notes_on_the_results": {"notes": ["Electronic permittivity ε∞, with the ions held: 4.31. Well below the gap and above the vibrations, the mean gives a refractive index of 2.077.", "Born charges in e, as means over directions: Zn +2.33, Ga +3.10 (principal values +2.79, +2.79 and +3.73), O −2.13 (principal values −2.41, −2.00 and −2.00).", "Static permittivity, with the ions free and the cell held: 12.4. Of the 8.12 that the ions add to the mean, 4.62 comes from the vibration at 359 cm⁻¹ (kinetic energy 61% O and 38% Ga) and 2.70 from that at 301 cm⁻¹ (64% Ga, 18% Zn and 17% O). The lowest vibration that adds 0.1 or more is at 159 cm⁻¹ (55% Zn and 38% Ga), and adds 0.34. The polar vibrations' mean frequency, weighted by what each adds and taken over inverse squares, is 317 cm⁻¹.", "Optical vibrations at Γ, without the longitudinal shift, in cm⁻¹: 123 (×3), 159* (×3), 170 (×3), 195 (×2), 298 (×3), 301* (×3), 333 (×2), 359* (×3), 374, 381 (×3), 415 (×3), 503* (×3), 507 (×2), 552 (×3), 634, 647. Those marked * are infrared-active. The lowest one's kinetic energy is 95% Ga, and the highest one's 100% O. With the field that a long polar wave brings, the polar vibrations reach 611 cm⁻¹ at most, so the highest frequency is still the 647 of one that isn't polar."]}, "run_times": {"this_calculation": ["Our DFT code, revPBE DFPT Γ-point phonons, permittivity and Born charges with their ground state (14 atoms, 5×5×5 k-mesh, 8×8×8 k-mesh for the field's response in a reduced basis): 50 s on 16 vCPUs (Intel Xeon)."]}}